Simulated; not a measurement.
{"formula": "Zr3NiIr2Zn2Al", "space_group": "Amm2", "property": "plasma frequency and Fermi velocity", "method": {"name": "r²SCAN", "program": "The DFT code and BoltzTraP2 26.3.1", "known_error": "In our tests on 28 metals, its plasma frequencies missed the measured ones by 13% in the median and were mostly too high, most of all in the magnets Fe and FeSn, at 1.7 and 2.6 times the measured."}, "notes": ["BoltzTraP2 interpolated the bands from 600 irreducible k-points. The sums over the Fermi surface are at 300 K, without spin–orbit coupling. The plasma frequency is Drude's, unscreened. All electrons are taken to have one mean free path λ, which isn't calculated. Correlations that make electrons heavier are left out."], "structure": {"cell": {"a": 3.408, "b": 12.393, "c": 7.07}, "sites": [["Zr", "2a", 0, 0, 0], ["Zr", "4d", 0, 0.204, 0.4042], ["Ni", "2a", 0, 0, 0.5985], ["Ir", "4e", 0.5, 0.1635, 0.1078], ["Zn", "4e", 0.5, 0.126, 0.7265], ["Al", "2b", 0.5, 0, 0.3583]], "relaxed_in": "r²SCAN", "starting_structure": "a calculated one from the Open Quantum Materials Database"}, "values": {"plasma_frequency_eV": 3.65, "rms_fermi_velocity_1e5_m_per_s": 3.35, "resistivity_times_mean_free_path_1e-16_ohm_m2": 14.5, "lowest_plasma_frequency_eV": 2.56, "highest_plasma_frequency_eV": 5.14, "resistivity_times_mean_free_path_along_best_axis_1e-16_ohm_m2": 8.24, "resistivity_times_mean_free_path_along_worst_axis_1e-16_ohm_m2": 24.1}, "ground_state": {"method": "r²SCAN", "program": "dft", "energy_above_hull_meV_per_atom": 30, "magnetic_order": "none"}, "notes_on_the_results": {"notes": ["The plasma frequency is 5.14 eV along a, 2.65 along b and 2.56 along c, with a root mean square of 3.65. On their own k-mesh, these sums have 0.75 states per eV and atom at the Fermi level.", "The resistivity times λ is 8.24 × 10⁻¹⁶ Ω m² along a, 22.5 along b and 24.1 along c, with a harmonic mean of 14.5."]}, "run_times": {"this_property": ["r²SCAN single point with band energies (9 atoms, 288 k-points, bands at 100 k-points): 27 s on 4 vCPUs (AMD EPYC).", "r²SCAN single point with band energies, 4 runs (9 atoms, 288 k-points): from 13 s (bands at 240 k-points) to 28 s (bands at 600 k-points) on 16 vCPUs, summing to 85 s.", "BoltzTraP2, band interpolation and Boltzmann transport, 3 runs (9 atoms, 6 bands): from 5 s (240 irreducible k-points) to 7 s (600 irreducible k-points) on 4 vCPUs (AMD EPYC), summing to 18 s.", "Together these used 26 vCPU-minutes."]}}